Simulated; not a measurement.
{"conductor": "Ru (hcp)", "boundary": "(10-12)[1-210] symmetric tilt boundary", "disorientation_deg": 85, "guest": "P", "series": ["The resistance that guests add to the (10-12)[1-210] symmetric tilt boundary of Ru (hcp)", "The resistance that P adds to conductors' grain boundaries"], "method": "Landauer transmission at zero bias between two semi-infinite perfect crystals, from plane-wave PAW DFT in our DFT code, in r²SCAN, PBEsol and LAK (the meta-GGA of Lebeda, Aschebrock and Kümmel), all on one structure. The junction's potential comes from a slab of 62 atoms, with about 15 Å or more of each crystal, k-points that span 38 Å or more, a Gaussian smearing of 0.1 eV and no search for lower electronic states. Each crystal's potential comes from a bulk run of its own. The plane waves fade out smoothly around 450 eV in r²SCAN, 360 eV in PBEsol and 570 eV in LAK. The conductance per area, G, is averaged over the electrons' energies at 300 K, with the atoms at rest, and is summed over 1,066 inequivalent k-points in r²SCAN, which the program refined. With G₁ and G₂ the perfect crystals' ballistic conductances, the specific resistance is 1/G − (1/G₁ + 1/G₂)/2, a formula that takes the arriving electrons' directions to be randomised. 1 fΩ m² is 10⁻¹⁵ Ω m². Those sizes and methods are of the cell with 5.84 guests per nm². The clean boundary has the same cutoffs, in its own repeat.", "structure_found_by": "The clean boundary is flat, ordered and at 0 K. 2,447 trials on interatomic potentials, ranked by the learned potential PET-MAD, proposed its forms. r²SCAN relaxed the best in a periodic bicrystal, whose boundaries are about 13 Å apart, and this is the lowest that ended soundly, or the simplest that ties with it. It was then set between two perfect crystals at r²SCAN's lattice, which were held at the offset of that bicrystal's grains, and r²SCAN relaxed the 19 Å between them again, in a slab with about 7 Å or more of each. At 1.46 guests per nm², a learned potential proposed the guest's sites, r²SCAN relaxed 7 of them, and the lowest sound one was taken. Each denser cell starts from that site in a smaller repeat, with no new search, so it needn't be the lowest form at its coverage, and whether it would form wasn't calculated. Every cell was relaxed as a bicrystal with guests at one of its two boundaries, whose grains could part and slide, and then between perfect crystals as the clean one was. The guests are an ordered array, and not a random one. The dilute guest had no moment over 0.1 μB, so no cell has spin.", "tests": "On 15 ordered grain boundaries in 11 conductors, 25 Å of each crystal in the slab changed the resistance by at most 0.5%. Relaxing a region about 10 Å thicker around each of those boundaries changed its resistance by at most 2%. As a second code, SIESTA with TBtrans repeated 200 of our smaller ordered boundaries in PBEsol, on the same structures and by the same formula. Of those, 95 had a guest, and 183 were drawn at random. It gave no result on 2 more. Our DFT code's whole resistance differed from SIESTA's by a median 1.3%, and by at most 20%. In seven null tests, in which the guest was the host's own atom in a shaken supercell, the resistance came within 1.5% of the clean boundary's, and our margin for a real change is twice that. Without the refined run, what the guests add in the main method moved by a median 0.2% of the clean boundary's resistance, and by at most 3%, in 51 cells of 19 cases. A null test at copper's coherent twin was then 3.6% off, so without that run the margin is 7% at a boundary that reflects under a tenth.", "lab_check": "We found no usable measurement of what a known amount of an impurity adds to a boundary's resistance. On elemental metals' clean boundaries this method missed its lab check, as in earlier studies, since real polycrystals resisted up to several times as much.", "the_dilute_site": {"about": "In r²SCAN, PBEsol and RPBE, on r²SCAN's structures, scaled to each method's lattice, at a fixed length and at 0 K. A negative energy favours the boundary over the guest's lowest site in the bulk. In 20 tests, twice the area moved such an energy by about 0.04 eV on average (3 to 6% of the mean size), and by 0.2 eV at most. The lab check above isn't of these energies.", "sort": "in place of Ru", "distance_from_the_boundary's_plane_A": 0.0, "segregation_energy_eV": {"r²SCAN": -1.5, "PBEsol": -1.52, "RPBE": -1.41}}, "by_coverage": [{"guests_per_nm2": 1.46, "guests'_spacing_along_their_rows_and_between_those_A": [8.3, 8.2], "doubts": ["Some of these results are doubtful; see the notes after them."], "results": {"r²SCAN": {"specific_resistance_fOhm_m2": 0.547, "conductance_per_fOhm_m2": 0.8919, "perfect_crystal's_ballistic_conductance_per_fOhm_m2": 1.74, "percent_of_channels_reflected": 48.8, "program's_estimate_of_the_k_sum's_error_in_the_conductance_percent": 0.9}, "PBEsol": {"specific_resistance_fOhm_m2": 0.547, "conductance_per_fOhm_m2": 0.89, "perfect_crystal's_ballistic_conductance_per_fOhm_m2": 1.73, "percent_of_channels_reflected": 48.7, "program's_estimate_of_the_k_sum's_error_in_the_conductance_percent": 0.9}, "LAK": {"specific_resistance_fOhm_m2": 0.554, "conductance_per_fOhm_m2": 0.8882, "perfect_crystal's_ballistic_conductance_per_fOhm_m2": 1.75, "percent_of_channels_reflected": 49.2, "program's_estimate_of_the_k_sum's_error_in_the_conductance_percent": 0.9}}, "clean_boundary's_specific_resistance_fOhm_m2": {"r²SCAN": 0.544, "PBEsol": 0.544, "LAK": 0.55}, "added_resistance_fOhm_m2": {"r²SCAN": 0.003, "PBEsol": 0.003, "LAK": 0.004}, "added_as_percent_of_the_clean": {"r²SCAN": 1, "PBEsol": 1, "LAK": 1}, "agreement": "The change is within our margin of 3% in every method.", "in_r²SCAN": {"guest's_neighbours_within_1.25_times_its_shortest_bonds_A": {"Ru": [2.47, 2.47, 2.47, 2.47, 2.55, 2.55, 2.55, 2.55, 2.63, 2.81, 2.81]}, "widening_over_the_clean_boundary_A": -0.06, "grains'_slide_from_the_start_A": 0.0, "largest_change_in_a_distance_under_3.5_A_from_the_start_A": 0.01, "guest's_Bader_charge_e": -0.32}, "notes_on_the_results": {"doubts": ["In r²SCAN and PBEsol and LAK this cell or the clean one lacks the second, refined self-consistent run, so their difference is less sure.", "In the transmission's longer slab r²SCAN leaves a force of 0.14 eV/Å on a relaxed atom."]}}, {"guests_per_nm2": 2.92, "guests'_spacing_along_their_rows_and_between_those_A": [5.4, 6.3], "doubts": ["Some of these results are doubtful; see the notes after them."], "results": {"r²SCAN": {"specific_resistance_fOhm_m2": 0.55, "conductance_per_fOhm_m2": 0.8887, "perfect_crystal's_ballistic_conductance_per_fOhm_m2": 1.74, "percent_of_channels_reflected": 48.9, "program's_estimate_of_the_k_sum's_error_in_the_conductance_percent": 0.9}, "PBEsol": {"specific_resistance_fOhm_m2": 0.55, "conductance_per_fOhm_m2": 0.8862, "perfect_crystal's_ballistic_conductance_per_fOhm_m2": 1.73, "percent_of_channels_reflected": 48.7, "program's_estimate_of_the_k_sum's_error_in_the_conductance_percent": 0.8}, "LAK": {"specific_resistance_fOhm_m2": 0.554, "conductance_per_fOhm_m2": 0.8872, "perfect_crystal's_ballistic_conductance_per_fOhm_m2": 1.74, "percent_of_channels_reflected": 49.1, "program's_estimate_of_the_k_sum's_error_in_the_conductance_percent": 0.9}}, "clean_boundary's_specific_resistance_fOhm_m2": {"r²SCAN": 0.544, "PBEsol": 0.544, "LAK": 0.55}, "added_resistance_fOhm_m2": {"r²SCAN": 0.006, "PBEsol": 0.006, "LAK": 0.004}, "added_as_percent_of_the_clean": {"r²SCAN": 1, "PBEsol": 1, "LAK": 1}, "agreement": "The change is within our margin of 3% in every method.", "in_r²SCAN": {"guest's_neighbours_within_1.25_times_its_shortest_bonds_A": {"Ru": [2.47, 2.47, 2.47, 2.47, 2.55, 2.55, 2.55, 2.56, 2.65, 2.7, 2.71]}, "widening_over_the_clean_boundary_A": -0.1, "grains'_slide_from_the_start_A": 0.01, "largest_change_in_a_distance_under_3.5_A_from_the_start_A": 0.15, "guest's_Bader_charge_e": -0.31}, "notes_on_the_results": {"doubts": ["In r²SCAN and PBEsol and LAK this cell or the clean one lacks the second, refined self-consistent run, so their difference is less sure.", "In the transmission's longer slab r²SCAN leaves a force of 0.13 eV/Å on a relaxed atom."]}}, {"guests_per_nm2": 5.84, "guests'_spacing_along_their_rows_and_between_those_A": [2.7, 6.3], "doubts": ["Some of these results are doubtful; see the notes after them."], "results": {"r²SCAN": {"specific_resistance_fOhm_m2": 0.47, "conductance_per_fOhm_m2": 0.9582, "perfect_crystal's_ballistic_conductance_per_fOhm_m2": 1.74, "percent_of_channels_reflected": 45.0, "program's_estimate_of_the_k_sum's_error_in_the_conductance_percent": 0.8}, "PBEsol": {"specific_resistance_fOhm_m2": 0.465, "conductance_per_fOhm_m2": 0.9601, "perfect_crystal's_ballistic_conductance_per_fOhm_m2": 1.73, "percent_of_channels_reflected": 44.6, "program's_estimate_of_the_k_sum's_error_in_the_conductance_percent": 0.7}, "LAK": {"specific_resistance_fOhm_m2": 0.477, "conductance_per_fOhm_m2": 0.9527, "perfect_crystal's_ballistic_conductance_per_fOhm_m2": 1.75, "percent_of_channels_reflected": 45.5, "program's_estimate_of_the_k_sum's_error_in_the_conductance_percent": 0.7}}, "clean_boundary's_specific_resistance_fOhm_m2": {"r²SCAN": 0.544, "PBEsol": 0.544, "LAK": 0.55}, "added_resistance_fOhm_m2": {"r²SCAN": -0.075, "PBEsol": -0.08, "LAK": -0.073}, "added_as_percent_of_the_clean": {"r²SCAN": -14, "PBEsol": -15, "LAK": -13}, "agreement": "All 3 methods with a value have it lower the resistance, by 13% to 15%.", "in_r²SCAN": {"guest's_neighbours_within_1.25_times_its_shortest_bonds_A": {"Ru": [2.39, 2.39, 2.39, 2.39, 2.5, 2.5, 2.5, 2.5, 2.8], "P": [2.7, 2.7]}, "widening_over_the_clean_boundary_A": -0.27, "grains'_slide_from_the_start_A": 0.0, "largest_change_in_a_distance_under_3.5_A_from_the_start_A": 0.17, "guest's_Bader_charge_e": -0.17}, "notes_on_the_results": {"doubts": ["In r²SCAN and PBEsol and LAK this cell or the clean one lacks the second, refined self-consistent run, so their difference is less sure.", "In the transmission's longer slab r²SCAN leaves a force of 0.13 eV/Å on a relaxed atom."]}}], "the_boundary": {"about": "In r²SCAN, for the clean boundary in the periodic bicrystal. A bond joins atoms within 3.24 Å. An atom is disturbed if its neighbours lie, as a root mean square, over a tenth of the shortest bond from their places in either grain.", "lattice_constants_A": [2.704, 2.704, 4.262], "energy_J_m2": 0.97, "excess_volume_A3_per_A2": 0.09, "repeat's_area_A2": 17.1, "the_boundary's_plane_is": "a mirror", "disturbed_atoms_per_nm2": 11.7, "net_bonds_missing_per_nm2": 0.0, "shortest_distances_A": {"bicrystal": {"Ru–Ru": 2.53}, "bulk": {"Ru–Ru": 2.64}}}, "structure_at_5.84_guests_per_nm2": {"guest's_place_among_the_atoms_between_counted_from_0": 12, "repeat_in_the_plane_A": [[2.7041, 0.0, 0.0], [0.0, 6.3328, 0.0]], "lower_crystal": {"fills_the_heights_below_A": 3.195, "vectors_A": [[-2.7041, 0.0, 0.0], [0.0, -6.3328, 0.0], [1.352, 1.732, 1.5762]], "atoms_A": [["Ru", -1.352, 2.728, 4.509], ["Ru", 0.0, 1.871, 6.61]]}, "atoms_between_A": [["Ru", 0.0, 4.741, 3.458], ["Ru", 1.352, 2.735, 4.507], ["Ru", 1.352, 0.147, 5.034], ["Ru", 0.0, 4.459, 6.082], ["Ru", 0.0, 1.871, 6.604], ["Ru", 1.352, 6.204, 7.662], ["Ru", 1.352, 3.621, 8.183], ["Ru", 0.0, 1.603, 9.211], ["Ru", 0.0, 5.332, 9.78], ["Ru", 1.352, 3.328, 10.857], ["Ru", 1.352, 0.682, 11.266], ["Ru", 0.0, 5.133, 12.56], ["P", 0.0, 2.335, 12.56], ["Ru", 1.352, 0.682, 13.854], ["Ru", 1.352, 3.329, 14.262], ["Ru", 0.0, 5.333, 15.34], ["Ru", 0.0, 1.604, 15.908], ["Ru", 1.352, 3.622, 16.937], ["Ru", 1.352, 6.205, 17.458], ["Ru", 0.0, 1.873, 18.515], ["Ru", 0.0, 4.46, 19.037], ["Ru", 1.352, 0.148, 20.086], ["Ru", 1.352, 2.736, 20.612], ["Ru", 0.0, 4.742, 21.662]], "upper_crystal": {"fills_the_heights_above_A": 21.924, "vectors_A": [[2.7041, 0.0, 0.0], [0.0, 6.3328, 0.0], [-1.352, -1.732, 1.5762]], "atoms_A": [["Ru", 0.0, 1.872, 18.509], ["Ru", -1.352, 2.729, 20.611]]}}, "run_times": ["r²SCAN relaxation between two leads, in our DFT code, 2 runs (42 atoms): 48 to 59 s each on 16 vCPUs (AMD EPYC).", "r²SCAN relaxation of a bicrystal and its third vector, in our DFT code (128 atoms): 162 s on 32 vCPUs (AMD EPYC).", "r²SCAN relaxation of a bicrystal and its third vector, in our DFT code (128 atoms): 11 s on one H200.", "r²SCAN relaxation between two leads, in our DFT code, 2 runs (84 to 168 atoms): 95 to 360 s each on 32 vCPUs (AMD EPYC).", "r²SCAN transmission in our DFT code (248 atoms): 293 s on one H100.", "PBEsol transmission in our DFT code (248 atoms): 263 s on one H100.", "LAK transmission in our DFT code (248 atoms): 350 s on one H100.", "r²SCAN transmission in our DFT code, 2 runs (62 atoms): 333 to 2,031 s each on 16 vCPUs (AMD EPYC, Intel Xeon).", "PBEsol transmission in our DFT code, 2 runs (62 atoms): 295 to 717 s each on 16 vCPUs (AMD EPYC).", "LAK transmission in our DFT code, 2 runs (62 atoms): 379 to 1,337 s each on 16 vCPUs (AMD EPYC).", "r²SCAN relaxation of a bicrystal and its third vector, in our DFT code, 4 runs (32 to 64 atoms): 30 to 303 s each on 16 vCPUs (AMD EPYC, Intel Xeon).", "r²SCAN transmission in our DFT code (124 atoms): 4,373 s on 32 vCPUs (Intel Xeon).", "PBEsol transmission in our DFT code (124 atoms): 1,276 s on 32 vCPUs (AMD EPYC).", "LAK transmission in our DFT code (124 atoms): 1,104 s on 32 vCPUs (AMD EPYC)."]}